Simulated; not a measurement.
{"formula": "ErCoC2", "space_group": "Amm2", "property": "pair of antisites", "of": {"defect": "Co and Er on each other's sites", "charge": 0}, "method": {"name": "r²SCAN supercell, relaxed in a fixed cell", "program": "our DFT code", "known_error": "It wasn't checked against measurement; in our tests larger cells changed it by up to 0.52 eV, and may change it by more where the two atoms aren't neighbours or leave their sites."}, "notes": ["Two nearby atoms of unlike elements, from among Co and Er, were exchanged in a supercell of 72 atoms that repeats every 9.8 Å, and all atoms were relaxed in the fixed cell.", "The remaining notes are on the crystal's structure and ground state.", "Er is calculated as trivalent, with its 4f electrons held in the core, so their moment and levels are left out. Its PAW file is pslibrary's, regenerated with an added f projector that was set by agreement with VASP."], "structure": {"cell": {"a": 3.499, "b": 4.456, "c": 5.933}, "sites": [["Er", "2a", 0, 0, 0], ["Co", "2b", 0.5, 0, 0.3842], ["C", "4e", 0.5, 0.1544, 0.693]], "relaxed_in": "r²SCAN", "starting_structure": "a calculated one from the Materials Project"}, "values": {"energy_to_exchange_two_nearby_atoms_eV": 6.93}, "ground_state": {"method": "r²SCAN", "program": "our DFT code", "energy_above_hull_meV_per_atom": 0, "magnetic_order_without_4f_moments": "none"}, "notes_on_the_results": {"notes": ["The cheapest pair that stays exchanged is Co–Er (4.05 Å), whose exchange takes 6.93 eV.", "The mean distance to the atoms that were nearest to each site goes from 1.93 to 2.33 Å with Er on Co's site (4 C) and from 2.66 to 2.53 Å with Co on Er's site (2 Co and 8 C, which end at 2.20 to 3.06 Å). Those atoms are each site's nearest before the swap, and needn't be so afterwards. The distances that shorten by 0.4 Å or more, to under 3.6 Å, are 1 Co–Er from 3.50 to 2.76 Å, 1 Er–Er from 4.05 to 3.41 Å, 1 Co–Er from 3.50 to 3.01 Å, 2 C–Co from 2.62 to 2.21 Å, 2 C–Er from 4.01 to 3.02 Å, 2 C–Co from 3.99 to 3.31 Å and 7 more, which may include new bonds. In all, 1 Er and 2 C move by 0.8 to 0.9 Å.", "The exchanged atoms' moments: Co +2.1 μB, against +0.0 on its own site. Each is counted in a sphere whose size follows the atom's shortest bond, so part of a change can come from that. It has a moment of 3.45 μB.", "A learned potential (PET-OMat) gave DFT its first guess. It also pushed the atoms around this pair to look for other minima, and the lowest that it reached in that way led DFT to a higher form. Also relaxed: Co–Er (4.05 Å) from a pushed guess, 0.03 eV higher. Co–Er (2.91 Å) and Co–Er (2.87 Å) don't count, since on relaxing one of the two atoms goes back to its own site. But the exchange of Co–Er (2.91 Å) then leaves another defect, with an atom of Co 2.2 Å from the nearest Co site. That takes only about 3.5 eV, on the relaxation's k-points and with no further check, so the crystal may disorder more easily than its swap suggests."]}, "run_times": {"this_property": ["The learned potential PET-OMat, relaxations of a supercell with an antisite pair, 2 runs (72 atoms): 40 s (2 defect positions) and 48 s (1 defect position) on 16 vCPUs (AMD EPYC).", "Our DFT code, r²SCAN relaxation in a fixed cell, 7 runs (72 atoms, 3×3×3 k-mesh): from 73 s (7 steps) to 17 min (spin-polarised, 15 steps) on 16 vCPUs, summing to 47 min.", "Our DFT code, r²SCAN single point, 7 runs: from 20 s (4 atoms, 3,240 k-points) to 7.5 min (72 atoms, 3×3×3 k-mesh, spin-polarised) on 16 vCPUs (Intel Xeon), summing to 27 min.", "Our DFT code, r²SCAN single point (4 atoms, 486 k-points): 13 s on 4 vCPUs (Intel Xeon).", "Our DFT code, r²SCAN single point, 2 runs (72 atoms, 180 k-points, spin-polarised): 9.8 to 16 min each on 32 vCPUs (Intel Xeon).", "Together these used 34 vCPU-hours.", "Its runs, timed or not, include those on the perfect crystal."]}}